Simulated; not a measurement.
{"material": "amorphous Mg₀.₇Si₀.₃O₁.₃ on 4H-SiC", "family": "amorphous insulators on GaN and silicon carbide", "design": {"channel": "4H-SiC", "host": "Mg", "guest": "Si", "share": 0.3, "nitrogen": 0}, "what": "one periodic stack of amorphous Mg₀.₇Si₀.₃O₁.₃ and 4H-SiC(0001), with two interfaces", "formula": "Mg35C120H24O77Si135", "method": "Quenched from the melt with the learned potential PET-MAD, and partly relaxed in r²SCAN with the channel's inner planes held. The barriers use this stack's line-up, HSE06 edges for the channel, and dielectric-dependent PBE0 edges for the vibrating glass. The channel is two mirrored halves, whose backs are capped with hydrogen and face each other across a gap.", "check_against_measurements": {"summary": "Barriers for holes were compared with 18 photoemission values from three groups, mostly of simple oxides on GaN. A change of insulator within one group's values was 0.63 eV off, against 1.03 eV for predicting no change, but among the metal oxides alone it was hardly better than predicting no change. Barriers for electrons failed the same check (1.6 eV off, no better than no change), and oxynitrides, the interface's own dipole and the other properties are unchecked.", "properties": {"barrier for holes": {"bar": "missed, with an error in a change of 0.63 eV, where 0.5 was allowed and predicting no change gives 1.03", "least_change_taken_as_resolved": "0.65 eV"}}, "failed": {"barrier for electrons": "an error in a change of 1.63 eV, against a bar of 0.50 and 1.60 for predicting no change"}}, "known_limit": "Against 12 measured cases on GaN and SiC, ten of this method's conduction edges were within about 0.8 eV, as often high as low. MgO's was about 3 eV too low, and that of an oxide of Al and Ti 1.5 eV too high. So a change in the barrier for electrons between insulators was no better than predicting none.", "caveats": ["By our own rule, a cell is partly crystallised if its cations' strongest Bragg peak is over half a perfect crystal's. Glassy ones have 0.15 to 0.4 of it, and some lie between.", "The hybrid's gaps of these glasses can miss those of real films by about 2 eV either way. Silica's is 9.9 eV against a measured 8.9 (Afanas'ev and Stesmans, 2000), and MgO's barriers on GaN are 2.3 eV for holes and 0.1 for electrons, against a measured 1.2 and 2.8 (Supardan and colleagues, 2019)."], "why_null": "On GaN, this method put the conduction edge about 3 eV too low for MgO, and 1.5 eV too high for an oxide of Al and Ti, so it gives no barrier for electrons for insulators like those.", "quench_ps": 13.8, "partly_crystallised": false, "strongest_bragg_peak_of_the_cations": 0.228, "barriers_ev": {"electrons": null, "holes": 3.281}, "r2scan_gap_at_one_k_point_ev": 2.919, "largest_force_left_ev_angstrom": 0.121, "structure_from_learned_potential": {"lattice_angstrom": [[9.228, 5.328, 0.0], [-9.228, 5.328, 0.0], [0.0, 0.0, 45.472]], "sites_fractional": [["Si", 0.9977, 0.5031, 0.6038], ["Si", 0.1656, 0.8324, 0.6016], ["Si", 0.0015, 0.0016, 0.6044], ["Si", 0.1642, 0.3326, 0.6031], ["Si", 0.3301, 0.6673, 0.602], ["Si", 0.333, 0.1658, 0.6016], ["Si", 0.5015, 0.4998, 0.6031], ["Si", 0.6619, 0.8336, 0.6049], ["Si", 0.5003, 0.0024, 0.602], ["Si", 0.6676, 0.3318, 0.6016], ["Si", 0.8308, 0.6699, 0.604], ["Si", 0.8301, 0.1701, 0.6015], ["C", 0.1633, 0.6648, 0.5884], ["C", 0.3339, 0.9999, 0.5881], ["C", 0.1656, 0.1673, 0.5889], ["C", 0.3328, 0.4993, 0.5896], ["C", 0.4988, 0.8349, 0.5893], ["C", 0.5015, 0.3341, 0.5889], ["C", 0.6638, 0.6693, 0.5896], ["C", 0.8319, 0.0007, 0.591], ["C", 0.6653, 0.1664, 0.5875], ["C", 0.8321, 0.5016, 0.5895], ["C", 0.9988, 0.8353, 0.5893], ["C", 0.9987, 0.3356, 0.5895], ["Si", 0.1655, 0.6659, 0.5472], ["Si", 0.3335, 0.9999, 0.547], ["Si", 0.1662, 0.1665, 0.5475], ["Si", 0.3333, 0.4996, 0.5476], ["Si", 0.5001, 0.8336, 0.5475], ["Si", 0.5004, 0.3338, 0.5472], ["Si", 0.666, 0.6675, 0.5478], ["Si", 0.833, 0.9995, 0.548], ["Si", 0.6662, 0.1665, 0.5465], ["Si", 0.8334, 0.5006, 0.5476], ["Si", 0.9996, 0.834, 0.5477], ["Si", 0.9999, 0.3341, 0.5475], ["C", 0.1667, 0.5, 0.5336], ["C", 0.3333, 0.8333, 0.5336], ["C", 0.1667, 1.0, 0.5336], ["C", 0.3333, 0.3333, 0.5336], ["C", 0.5, 0.6667, 0.5336], ["C", 0.5, 0.1667, 0.5336], ["C", 0.6667, 0.5, 0.5336], ["C", 0.8333, 0.8333, 0.5336], ["C", 0.6667, 1.0, 0.5336], ["C", 0.8333, 0.3333, 0.5336], ["C", 0.0, 0.6667, 0.5336], ["C", 0.0, 0.1667, 0.5336], ["Si", 0.1667, 0.5, 0.4919], ["Si", 0.3333, 0.8333, 0.4919], ["Si", 0.1667, 1.0, 0.4919], ["Si", 0.3333, 0.3333, 0.4919], ["Si", 0.5, 0.6667, 0.4919], ["Si", 0.5, 0.1667, 0.4919], ["Si", 0.6667, 0.5, 0.4919], ["Si", 0.8333, 0.8333, 0.4919], ["Si", 0.6667, 1.0, 0.4919], ["Si", 0.8333, 0.3333, 0.4919], ["Si", 0.0, 0.6667, 0.4919], ["Si", 0.0, 0.1667, 0.4919], ["C", 0.1667, 0.6667, 0.478], ["C", 0.3333, 0.0, 0.478], ["C", 0.1667, 0.1667, 0.478], ["C", 0.3333, 0.5, 0.478], ["C", 0.5, 0.8333, 0.478], ["C", 0.5, 0.3333, 0.478], ["C", 0.6667, 0.6667, 0.478], ["C", 0.8333, 0.0, 0.478], ["C", 0.6667, 0.1667, 0.478], ["C", 0.8333, 0.5, 0.478], ["C", 0.0, 0.8333, 0.478], ["C", 0.0, 0.3333, 0.478], ["Si", 0.1667, 0.6667, 0.4365], ["Si", 0.3333, 0.0, 0.4365], ["Si", 0.1667, 0.1667, 0.4365], ["Si", 0.3333, 0.5, 0.4365], ["Si", 0.5, 0.8333, 0.4365], ["Si", 0.5, 0.3333, 0.4365], ["Si", 0.6667, 0.6667, 0.4365], ["Si", 0.8333, 0.0, 0.4365], ["Si", 0.6667, 0.1667, 0.4365], ["Si", 0.8333, 0.5, 0.4365], ["Si", 0.0, 0.8333, 0.4365], ["Si", 0.0, 0.3333, 0.4365], ["C", 1.0, 0.5, 0.4228], ["C", 0.1667, 0.8333, 0.4228], ["C", 0.0, 0.0, 0.4228], ["C", 0.1667, 0.3333, 0.4228], ["C", 0.3333, 0.6667, 0.4228], ["C", 0.3333, 0.1667, 0.4228], ["C", 0.5, 0.5, 0.4228], ["C", 0.6667, 0.8333, 0.4228], ["C", 0.5, 1.0, 0.4228], ["C", 0.6667, 0.3333, 0.4228], ["C", 0.8333, 0.6667, 0.4228], ["C", 0.8333, 0.1667, 0.4228], ["Si", 1.0, 0.5, 0.3812], ["Si", 0.1667, 0.8333, 0.3812], ["Si", 0.0, 0.0, 0.3812], ["Si", 0.1667, 0.3333, 0.3812], ["Si", 0.3333, 0.6667, 0.3812], ["Si", 0.3333, 0.1667, 0.3812], ["Si", 0.5, 0.5, 0.3812], ["Si", 0.6667, 0.8333, 0.3812], ["Si", 0.5, 1.0, 0.3812], ["Si", 0.6667, 0.3333, 0.3812], ["Si", 0.8333, 0.6667, 0.3812], ["Si", 0.8333, 0.1667, 0.3812], ["C", 0.1667, 0.6667, 0.3673], ["C", 0.3333, 0.0, 0.3673], ["C", 0.1667, 0.1667, 0.3673], ["C", 0.3333, 0.5, 0.3673], ["C", 0.5, 0.8333, 0.3673], ["C", 0.5, 0.3333, 0.3673], ["C", 0.6667, 0.6667, 0.3673], ["C", 0.8333, 0.0, 0.3673], ["C", 0.6667, 0.1667, 0.3673], ["C", 0.8333, 0.5, 0.3673], ["C", 0.0, 0.8333, 0.3673], ["C", 0.0, 0.3333, 0.3673], ["H", 0.1667, 0.6667, 0.3438], ["H", 0.3333, 0.0, 0.3438], ["H", 0.1667, 0.1667, 0.3438], ["H", 0.3333, 0.5, 0.3438], ["H", 0.5, 0.8333, 0.3438], ["H", 0.5, 0.3333, 0.3438], ["H", 0.6667, 0.6667, 0.3438], ["H", 0.8333, 0.0, 0.3438], ["H", 0.6667, 0.1667, 0.3438], ["H", 0.8333, 0.5, 0.3438], ["H", 0.0, 0.8333, 0.3438], ["H", 0.0, 0.3333, 0.3438], ["Si", 0.0052, 0.5017, 0.9978], ["Si", 0.1671, 0.8351, 0.9989], ["Si", 0.0001, 0.9979, 0.0007], ["Si", 0.1709, 0.3361, 0.9999], ["Si", 0.3374, 0.6766, 0.9999], ["Si", 0.3393, 0.1653, 0.0005], ["Si", 0.4983, 0.5061, 0.9983], ["Si", 0.6781, 0.8391, 0.9994], ["Si", 0.5021, 0.007, 0.0011], ["Si", 0.6688, 0.3361, 0.001], ["Si", 0.8371, 0.6703, 0.0001], ["Si", 0.8331, 0.1659, 0.0001], ["C", 0.1678, 0.6699, 0.0134], ["C", 0.3339, 0.9998, 0.0145], ["C", 0.1708, 0.1664, 0.0126], ["C", 0.3348, 0.5056, 0.0136], ["C", 0.5094, 0.841, 0.0129], ["C", 0.5008, 0.3378, 0.0132], ["C", 0.6681, 0.6682, 0.0129], ["C", 0.8375, 0.0029, 0.0146], ["C", 0.6692, 0.1706, 0.0146], ["C", 0.8367, 0.5029, 0.0126], ["C", 0.0016, 0.8336, 0.0144], ["C", 0.0018, 0.3333, 0.0132], ["Si", 0.1665, 0.6669, 0.0549], ["Si", 0.333, 0.9997, 0.0557], ["Si", 0.1674, 0.1664, 0.0551], ["Si", 0.3335, 0.5011, 0.0551], ["Si", 0.5021, 0.8348, 0.055], ["Si", 0.4998, 0.3343, 0.0552], ["Si", 0.6665, 0.6668, 0.055], ["Si", 0.8338, 0.0003, 0.0557], ["Si", 0.6673, 0.1674, 0.0558], ["Si", 0.8344, 0.5007, 0.0549], ["Si", 0.0003, 0.833, 0.0556], ["Si", 0.0004, 0.3336, 0.0549], ["C", 0.1667, 0.5, 0.0691], ["C", 0.3333, 0.8333, 0.0691], ["C", 0.1667, 1.0, 0.0691], ["C", 0.3333, 0.3333, 0.0691], ["C", 0.5, 0.6667, 0.0691], ["C", 0.5, 0.1667, 0.0691], ["C", 0.6667, 0.5, 0.0691], ["C", 0.8333, 0.8333, 0.0691], ["C", 0.6667, 1.0, 0.0691], ["C", 0.8333, 0.3333, 0.0691], ["C", 0.0, 0.6667, 0.0691], ["C", 0.0, 0.1667, 0.0691], ["Si", 0.1667, 0.5, 0.1107], ["Si", 0.3333, 0.8333, 0.1107], ["Si", 0.1667, 1.0, 0.1107], ["Si", 0.3333, 0.3333, 0.1107], ["Si", 0.5, 0.6667, 0.1107], ["Si", 0.5, 0.1667, 0.1107], ["Si", 0.6667, 0.5, 0.1107], ["Si", 0.8333, 0.8333, 0.1107], ["Si", 0.6667, 1.0, 0.1107], ["Si", 0.8333, 0.3333, 0.1107], ["Si", 0.0, 0.6667, 0.1107], ["Si", 0.0, 0.1667, 0.1107], ["C", 0.1667, 0.6667, 0.1246], ["C", 0.3333, 0.0, 0.1246], ["C", 0.1667, 0.1667, 0.1246], ["C", 0.3333, 0.5, 0.1246], ["C", 0.5, 0.8333, 0.1246], ["C", 0.5, 0.3333, 0.1246], ["C", 0.6667, 0.6667, 0.1246], ["C", 0.8333, 0.0, 0.1246], ["C", 0.6667, 0.1667, 0.1246], ["C", 0.8333, 0.5, 0.1246], ["C", 0.0, 0.8333, 0.1246], ["C", 0.0, 0.3333, 0.1246], ["Si", 0.1667, 0.6667, 0.1661], ["Si", 0.3333, 0.0, 0.1661], ["Si", 0.1667, 0.1667, 0.1661], ["Si", 0.3333, 0.5, 0.1661], ["Si", 0.5, 0.8333, 0.1661], ["Si", 0.5, 0.3333, 0.1661], ["Si", 0.6667, 0.6667, 0.1661], ["Si", 0.8333, 0.0, 0.1661], ["Si", 0.6667, 0.1667, 0.1661], ["Si", 0.8333, 0.5, 0.1661], ["Si", 0.0, 0.8333, 0.1661], ["Si", 0.0, 0.3333, 0.1661], ["C", 1.0, 0.5, 0.1798], ["C", 0.1667, 0.8333, 0.1798], ["C", 0.0, 0.0, 0.1798], ["C", 0.1667, 0.3333, 0.1798], ["C", 0.3333, 0.6667, 0.1798], ["C", 0.3333, 0.1667, 0.1798], ["C", 0.5, 0.5, 0.1798], ["C", 0.6667, 0.8333, 0.1798], ["C", 0.5, 1.0, 0.1798], ["C", 0.6667, 0.3333, 0.1798], ["C", 0.8333, 0.6667, 0.1798], ["C", 0.8333, 0.1667, 0.1798], ["Si", 1.0, 0.5, 0.2215], ["Si", 0.1667, 0.8333, 0.2215], ["Si", 0.0, 0.0, 0.2215], ["Si", 0.1667, 0.3333, 0.2215], ["Si", 0.3333, 0.6667, 0.2215], ["Si", 0.3333, 0.1667, 0.2215], ["Si", 0.5, 0.5, 0.2215], ["Si", 0.6667, 0.8333, 0.2215], ["Si", 0.5, 1.0, 0.2215], ["Si", 0.6667, 0.3333, 0.2215], ["Si", 0.8333, 0.6667, 0.2215], ["Si", 0.8333, 0.1667, 0.2215], ["C", 0.1667, 0.6667, 0.2354], ["C", 0.3333, 0.0, 0.2354], ["C", 0.1667, 0.1667, 0.2354], ["C", 0.3333, 0.5, 0.2354], ["C", 0.5, 0.8333, 0.2354], ["C", 0.5, 0.3333, 0.2354], ["C", 0.6667, 0.6667, 0.2354], ["C", 0.8333, 0.0, 0.2354], ["C", 0.6667, 0.1667, 0.2354], ["C", 0.8333, 0.5, 0.2354], ["C", 0.0, 0.8333, 0.2354], ["C", 0.0, 0.3333, 0.2354], ["H", 0.1667, 0.6667, 0.2589], ["H", 0.3333, 0.0, 0.2589], ["H", 0.1667, 0.1667, 0.2589], ["H", 0.3333, 0.5, 0.2589], ["H", 0.5, 0.8333, 0.2589], ["H", 0.5, 0.3333, 0.2589], ["H", 0.6667, 0.6667, 0.2589], ["H", 0.8333, 0.0, 0.2589], ["H", 0.6667, 0.1667, 0.2589], ["H", 0.8333, 0.5, 0.2589], ["H", 0.0, 0.8333, 0.2589], ["H", 0.0, 0.3333, 0.2589], ["Mg", 0.2981, 0.7984, 0.6641], ["O", 0.45, 0.0894, 0.7477], ["Si", 0.0923, 0.4988, 0.8251], ["O", 0.3258, 0.478, 0.6971], ["Si", 0.6281, 0.8655, 0.6764], ["O", 0.2432, 0.9164, 0.6907], ["O", 0.3583, 0.9077, 0.8529], ["O", 0.5131, 0.3208, 0.9205], ["O", 0.4366, 0.1709, 0.8671], ["O", 0.2085, 0.1956, 0.9117], ["O", 0.1907, 0.4336, 0.8118], ["O", 0.0143, 0.0166, 0.6407], ["Mg", 0.9554, 0.8868, 0.8724], ["O", 0.4824, 0.5822, 0.8887], ["O", 0.7338, 0.6096, 0.7411], ["Mg", 0.3382, 0.3209, 0.9445], ["Mg", 0.3303, 0.6729, 0.7193], ["Mg", 0.1404, 0.1238, 0.7219], ["O", 0.7063, 0.0448, 0.6819], ["Mg", 0.5102, 0.0694, 0.8306], ["O", 0.884, 0.5893, 0.6893], ["O", 0.7199, 0.1957, 0.8563], ["O", 0.9255, 0.3662, 0.8181], ["O", 0.2187, 0.9273, 0.787], ["O", 0.7625, 0.3778, 0.7478], ["Mg", 0.154, 0.9933, 0.9354], ["O", 0.8171, 0.1801, 0.6383], ["Mg", 0.7234, 0.5103, 0.9336], ["O", 0.7278, 0.8475, 0.8679], ["O", 0.6543, 0.3287, 0.9647], ["O", 0.7566, 0.4567, 0.8463], ["O", 0.8471, 0.8912, 0.7754], ["Mg", 0.1114, 0.2367, 0.8296], ["Mg", 0.0275, 0.8664, 0.7706], ["O", 0.1688, 0.8473, 0.9634], ["O", 0.3076, 0.802, 0.7481], ["Mg", 0.4072, 0.0818, 0.7067], ["O", 0.4632, 0.7978, 0.6882], ["O", 0.0063, 0.4912, 0.9626], ["O", 0.3129, 0.3203, 0.7423], ["Mg", 0.1127, 0.4064, 0.7081], ["O", 0.8127, 0.551, 0.7941], ["O", 0.4874, 0.9703, 0.7925], ["O", 0.336, 0.1602, 0.6371], ["Mg", 0.1717, 0.8314, 0.8284], ["O", 0.9965, 0.1114, 0.8657], ["O", 0.0223, 0.1937, 0.7031], ["Mg", 0.7166, 0.4001, 0.7073], ["O", 0.6505, 0.8353, 0.6416], ["O", 0.3517, 0.7083, 0.9652], ["O", 0.1432, 0.613, 0.6904], ["Mg", 0.0272, 0.5013, 0.9004], ["O", 0.1763, 0.3309, 0.9641], ["Mg", 0.333, 0.5053, 0.6545], ["O", 0.7111, 0.8505, 0.9627], ["O", 0.9865, 0.9732, 0.9648], ["Mg", 0.6457, 0.1759, 0.7688], ["O", 0.3271, 0.6669, 0.6375], ["Mg", 0.8042, 0.8111, 0.7335], ["Si", 0.6249, 0.7432, 0.8952], ["Mg", 0.1462, 0.636, 0.7674], ["O", 0.1275, 0.6471, 0.8091], ["O", 0.8329, 0.4631, 0.9065], ["Si", 0.8732, 0.0555, 0.7831], ["O", 0.959, 0.8932, 0.9159], ["Mg", 0.2664, 0.7842, 0.935], ["Si", 0.8447, 0.8257, 0.944], ["Mg", 0.7936, 0.0599, 0.8583], ["O", 0.4838, 0.5093, 0.9621], ["O", 0.7133, 0.6989, 0.9191], ["O", 0.6615, 0.304, 0.638], ["O", 0.596, 0.2035, 0.686], ["Mg", 0.0733, 0.77, 0.7127], ["O", 0.3172, 0.2094, 0.6944], ["Mg", 0.6487, 0.0032, 0.9407], ["Si", 0.3875, 0.3733, 0.7099], ["Si", 0.9792, 0.5203, 0.6755], ["O", 0.3583, 0.163, 0.9627], ["O", 0.7146, 0.8021, 0.6952], ["O", 0.1831, 0.5031, 0.7457], ["Si", 0.8182, 0.5449, 0.7587], ["O", 0.1751, 0.8353, 0.6368], ["Si", 0.6614, 0.1542, 0.6569], ["Mg", 0.4921, 0.3106, 0.6593], ["O", 0.5211, 0.0171, 0.6391], ["Mg", 0.6696, 0.2903, 0.8899], ["O", 0.157, 0.3344, 0.6394], ["O", 0.0231, 0.9172, 0.7291], ["Mg", 0.8344, 0.1687, 0.7151], ["O", 0.8368, 0.6834, 0.9632], ["O", 0.6251, 0.6032, 0.8233], ["O", 0.2407, 0.6143, 0.912], ["Mg", 0.7237, 0.639, 0.6743], ["O", 0.4979, 0.4881, 0.6396], ["O", 0.7981, 0.023, 0.8159], ["Si", 0.3113, 0.9998, 0.875], ["O", 0.9925, 0.6634, 0.7521], ["O", 0.9914, 0.5064, 0.6403], ["Mg", 0.7364, 0.8124, 0.8219], ["Mg", 0.2934, 0.5563, 0.8758], ["O", 0.7999, 0.1116, 0.758], ["O", 0.8224, 0.6727, 0.6386], ["Mg", 0.4061, 0.3262, 0.8835], ["Mg", 0.4174, 0.6341, 0.9348], ["O", 0.2865, 0.9543, 0.9096], ["Si", 0.767, 0.5903, 0.8255], ["O", 0.6402, 0.2461, 0.8072], ["O", 0.8235, 0.1538, 0.9642], ["O", 0.5034, 0.0324, 0.9651], ["Si", 0.1083, 0.2326, 0.8901], ["O", 0.022, 0.3017, 0.906], ["O", 0.5556, 0.4432, 0.6969], ["O", 0.237, 0.3427, 0.8666], ["O", 0.1554, 0.9591, 0.8597], ["O", 0.1099, 0.5252, 0.8596], ["Mg", 0.9883, 0.1695, 0.6596], ["Mg", 0.1797, 0.997, 0.6583], ["Si", 0.7662, 0.3222, 0.8306], ["Si", 0.5267, 0.1923, 0.9439], ["O", 0.9083, 0.3615, 0.6921], ["O", 0.899, 0.7549, 0.8346], ["O", 0.5638, 0.8315, 0.9137], ["Mg", 0.9982, 0.3166, 0.9479], ["Mg", 0.2063, 0.3711, 0.7714], ["O", 0.6054, 0.1418, 0.9194], ["Si", 0.3643, 0.9461, 0.7691], ["O", 0.0497, 0.167, 0.7869]]}, "structure_after_r2scan": {"lattice_angstrom": [[9.228, 5.328, 0.0], [-9.228, 5.328, 0.0], [0.0, 0.0, 45.472]], "sites_fractional": [["Si", 0.9961, 0.5008, 0.6035], ["Si", 0.1642, 0.8302, 0.6015], ["Si", 0.0, 0.9992, 0.6042], ["Si", 0.1626, 0.3304, 0.6031], ["Si", 0.3286, 0.6652, 0.602], ["Si", 0.331, 0.1633, 0.6015], ["Si", 0.5013, 0.498, 0.6033], ["Si", 0.6603, 0.8311, 0.6047], ["Si", 0.4985, 0.9999, 0.6017], ["Si", 0.6664, 0.3293, 0.6017], ["Si", 0.8304, 0.6682, 0.6039], ["Si", 0.8283, 0.1676, 0.6015], ["C", 0.1622, 0.6629, 0.5883], ["C", 0.3325, 0.998, 0.588], ["C", 0.1644, 0.1658, 0.5889], ["C", 0.3323, 0.4975, 0.5898], ["C", 0.4974, 0.8326, 0.5892], ["C", 0.5003, 0.3322, 0.5891], ["C", 0.663, 0.6674, 0.5897], ["C", 0.8304, 0.9988, 0.591], ["C", 0.6641, 0.1645, 0.5875], ["C", 0.8306, 0.4995, 0.5896], ["C", 0.9979, 0.8333, 0.5891], ["C", 0.9971, 0.3335, 0.5896], ["Si", 0.1653, 0.6656, 0.5472], ["Si", 0.3333, 0.9995, 0.547], ["Si", 0.166, 0.1662, 0.5475], ["Si", 0.3333, 0.4993, 0.5477], ["Si", 0.4997, 0.8332, 0.5475], ["Si", 0.5003, 0.3335, 0.5473], ["Si", 0.6658, 0.6671, 0.5479], ["Si", 0.8328, 0.9992, 0.5481], ["Si", 0.6661, 0.1662, 0.5466], ["Si", 0.8331, 0.5002, 0.5477], ["Si", 0.9995, 0.8336, 0.5477], ["Si", 0.9997, 0.3337, 0.5475], ["C", 0.1667, 0.5, 0.5336], ["C", 0.3333, 0.8333, 0.5336], ["C", 0.1667, 1.0, 0.5336], ["C", 0.3333, 0.3333, 0.5336], ["C", 0.5, 0.6667, 0.5336], ["C", 0.5, 0.1667, 0.5336], ["C", 0.6667, 0.5, 0.5336], ["C", 0.8333, 0.8333, 0.5336], ["C", 0.6667, 1.0, 0.5336], ["C", 0.8333, 0.3333, 0.5336], ["C", 0.0, 0.6667, 0.5336], ["C", 0.0, 0.1667, 0.5336], ["Si", 0.1667, 0.5, 0.4919], ["Si", 0.3333, 0.8333, 0.4919], ["Si", 0.1667, 1.0, 0.4919], ["Si", 0.3333, 0.3333, 0.4919], ["Si", 0.5, 0.6667, 0.4919], ["Si", 0.5, 0.1667, 0.4919], ["Si", 0.6667, 0.5, 0.4919], ["Si", 0.8333, 0.8333, 0.4919], ["Si", 0.6667, 1.0, 0.4919], ["Si", 0.8333, 0.3333, 0.4919], ["Si", 0.0, 0.6667, 0.4919], ["Si", 0.0, 0.1667, 0.4919], ["C", 0.1667, 0.6667, 0.478], ["C", 0.3333, 0.0, 0.478], ["C", 0.1667, 0.1667, 0.478], ["C", 0.3333, 0.5, 0.478], ["C", 0.5, 0.8333, 0.478], ["C", 0.5, 0.3333, 0.478], ["C", 0.6667, 0.6667, 0.478], ["C", 0.8333, 0.0, 0.478], ["C", 0.6667, 0.1667, 0.478], ["C", 0.8333, 0.5, 0.478], ["C", 0.0, 0.8333, 0.478], ["C", 0.0, 0.3333, 0.478], ["Si", 0.1667, 0.6667, 0.4365], ["Si", 0.3333, 0.0, 0.4365], ["Si", 0.1667, 0.1667, 0.4365], ["Si", 0.3333, 0.5, 0.4365], ["Si", 0.5, 0.8333, 0.4365], ["Si", 0.5, 0.3333, 0.4365], ["Si", 0.6667, 0.6667, 0.4365], ["Si", 0.8333, 0.0, 0.4365], ["Si", 0.6667, 0.1667, 0.4365], ["Si", 0.8333, 0.5, 0.4365], ["Si", 0.0, 0.8333, 0.4365], ["Si", 0.0, 0.3333, 0.4365], ["C", 1.0, 0.5, 0.4228], ["C", 0.1667, 0.8333, 0.4228], ["C", 0.0, 0.0, 0.4228], ["C", 0.1667, 0.3333, 0.4228], ["C", 0.3333, 0.6667, 0.4228], ["C", 0.3333, 0.1667, 0.4228], ["C", 0.5, 0.5, 0.4228], ["C", 0.6667, 0.8333, 0.4228], ["C", 0.5, 1.0, 0.4228], ["C", 0.6667, 0.3333, 0.4228], ["C", 0.8333, 0.6667, 0.4228], ["C", 0.8333, 0.1667, 0.4228], ["Si", 1.0, 0.5, 0.3812], ["Si", 0.1667, 0.8333, 0.3812], ["Si", 0.0, 0.0, 0.3812], ["Si", 0.1667, 0.3333, 0.3812], ["Si", 0.3333, 0.6667, 0.3812], ["Si", 0.3333, 0.1667, 0.3812], ["Si", 0.5, 0.5, 0.3812], ["Si", 0.6667, 0.8333, 0.3812], ["Si", 0.5, 1.0, 0.3812], ["Si", 0.6667, 0.3333, 0.3812], ["Si", 0.8333, 0.6667, 0.3812], ["Si", 0.8333, 0.1667, 0.3812], ["C", 0.1667, 0.6667, 0.3673], ["C", 0.3333, 0.0, 0.3673], ["C", 0.1667, 0.1667, 0.3673], ["C", 0.3333, 0.5, 0.3673], ["C", 0.5, 0.8333, 0.3673], ["C", 0.5, 0.3333, 0.3673], ["C", 0.6667, 0.6667, 0.3673], ["C", 0.8333, 0.0, 0.3673], ["C", 0.6667, 0.1667, 0.3673], ["C", 0.8333, 0.5, 0.3673], ["C", 0.0, 0.8333, 0.3673], ["C", 0.0, 0.3333, 0.3673], ["H", 0.1667, 0.6667, 0.3438], ["H", 0.3333, 0.0, 0.3438], ["H", 0.1667, 0.1667, 0.3438], ["H", 0.3333, 0.5, 0.3438], ["H", 0.5, 0.8333, 0.3438], ["H", 0.5, 0.3333, 0.3438], ["H", 0.6667, 0.6667, 0.3438], ["H", 0.8333, 0.0, 0.3438], ["H", 0.6667, 0.1667, 0.3438], ["H", 0.8333, 0.5, 0.3438], ["H", 0.0, 0.8333, 0.3438], ["H", 0.0, 0.3333, 0.3438], ["Si", 0.0046, 0.5006, 0.9979], ["Si", 0.1664, 0.8336, 0.9992], ["Si", 0.9993, 0.9967, 0.0007], ["Si", 0.1707, 0.3348, 0.9999], ["Si", 0.3369, 0.675, 0.9997], ["Si", 0.3387, 0.1638, 0.0007], ["Si", 0.4981, 0.5044, 0.9984], ["Si", 0.6769, 0.8371, 0.9995], ["Si", 0.5014, 0.0053, 0.0011], ["Si", 0.6681, 0.3345, 0.001], ["Si", 0.8366, 0.6689, 0.0004], ["Si", 0.8324, 0.1643, 0.0], ["C", 0.1677, 0.6685, 0.0133], ["C", 0.3335, 0.9985, 0.0145], ["C", 0.1702, 0.1652, 0.0126], ["C", 0.3344, 0.5045, 0.0134], ["C", 0.5085, 0.8395, 0.0129], ["C", 0.5006, 0.3364, 0.0132], ["C", 0.6678, 0.6668, 0.013], ["C", 0.8367, 0.0016, 0.0145], ["C", 0.6689, 0.1694, 0.0145], ["C", 0.8362, 0.5016, 0.0125], ["C", 0.0011, 0.8327, 0.0145], ["C", 0.0015, 0.3321, 0.0131], ["Si", 0.1663, 0.6666, 0.0548], ["Si", 0.3329, 0.9994, 0.0557], ["Si", 0.1672, 0.166, 0.055], ["Si", 0.3333, 0.5009, 0.055], ["Si", 0.5022, 0.8347, 0.055], ["Si", 0.4997, 0.3341, 0.0551], ["Si", 0.6663, 0.6665, 0.055], ["Si", 0.8337, 0.0002, 0.0556], ["Si", 0.6673, 0.1671, 0.0556], ["Si", 0.8342, 0.5005, 0.0549], ["Si", 0.0002, 0.8328, 0.0555], ["Si", 0.0003, 0.3333, 0.0548], ["C", 0.1667, 0.5, 0.0691], ["C", 0.3333, 0.8333, 0.0691], ["C", 0.1667, 1.0, 0.0691], ["C", 0.3333, 0.3333, 0.0691], ["C", 0.5, 0.6667, 0.0691], ["C", 0.5, 0.1667, 0.0691], ["C", 0.6667, 0.5, 0.0691], ["C", 0.8333, 0.8333, 0.0691], ["C", 0.6667, 1.0, 0.0691], ["C", 0.8333, 0.3333, 0.0691], ["C", 0.0, 0.6667, 0.0691], ["C", 0.0, 0.1667, 0.0691], ["Si", 0.1667, 0.5, 0.1107], ["Si", 0.3333, 0.8333, 0.1107], ["Si", 0.1667, 1.0, 0.1107], ["Si", 0.3333, 0.3333, 0.1107], ["Si", 0.5, 0.6667, 0.1107], ["Si", 0.5, 0.1667, 0.1107], ["Si", 0.6667, 0.5, 0.1107], ["Si", 0.8333, 0.8333, 0.1107], ["Si", 0.6667, 1.0, 0.1107], ["Si", 0.8333, 0.3333, 0.1107], ["Si", 0.0, 0.6667, 0.1107], ["Si", 0.0, 0.1667, 0.1107], ["C", 0.1667, 0.6667, 0.1246], ["C", 0.3333, 0.0, 0.1246], ["C", 0.1667, 0.1667, 0.1246], ["C", 0.3333, 0.5, 0.1246], ["C", 0.5, 0.8333, 0.1246], ["C", 0.5, 0.3333, 0.1246], ["C", 0.6667, 0.6667, 0.1246], ["C", 0.8333, 0.0, 0.1246], ["C", 0.6667, 0.1667, 0.1246], ["C", 0.8333, 0.5, 0.1246], ["C", 0.0, 0.8333, 0.1246], ["C", 0.0, 0.3333, 0.1246], ["Si", 0.1667, 0.6667, 0.1661], ["Si", 0.3333, 0.0, 0.1661], ["Si", 0.1667, 0.1667, 0.1661], ["Si", 0.3333, 0.5, 0.1661], ["Si", 0.5, 0.8333, 0.1661], ["Si", 0.5, 0.3333, 0.1661], ["Si", 0.6667, 0.6667, 0.1661], ["Si", 0.8333, 0.0, 0.1661], ["Si", 0.6667, 0.1667, 0.1661], ["Si", 0.8333, 0.5, 0.1661], ["Si", 0.0, 0.8333, 0.1661], ["Si", 0.0, 0.3333, 0.1661], ["C", 1.0, 0.5, 0.1798], ["C", 0.1667, 0.8333, 0.1798], ["C", 0.0, 0.0, 0.1798], ["C", 0.1667, 0.3333, 0.1798], ["C", 0.3333, 0.6667, 0.1798], ["C", 0.3333, 0.1667, 0.1798], ["C", 0.5, 0.5, 0.1798], ["C", 0.6667, 0.8333, 0.1798], ["C", 0.5, 1.0, 0.1798], ["C", 0.6667, 0.3333, 0.1798], ["C", 0.8333, 0.6667, 0.1798], ["C", 0.8333, 0.1667, 0.1798], ["Si", 1.0, 0.5, 0.2215], ["Si", 0.1667, 0.8333, 0.2215], ["Si", 0.0, 0.0, 0.2215], ["Si", 0.1667, 0.3333, 0.2215], ["Si", 0.3333, 0.6667, 0.2215], ["Si", 0.3333, 0.1667, 0.2215], ["Si", 0.5, 0.5, 0.2215], ["Si", 0.6667, 0.8333, 0.2215], ["Si", 0.5, 1.0, 0.2215], ["Si", 0.6667, 0.3333, 0.2215], ["Si", 0.8333, 0.6667, 0.2215], ["Si", 0.8333, 0.1667, 0.2215], ["C", 0.1667, 0.6667, 0.2354], ["C", 0.3333, 0.0, 0.2354], ["C", 0.1667, 0.1667, 0.2354], ["C", 0.3333, 0.5, 0.2354], ["C", 0.5, 0.8333, 0.2354], ["C", 0.5, 0.3333, 0.2354], ["C", 0.6667, 0.6667, 0.2354], ["C", 0.8333, 0.0, 0.2354], ["C", 0.6667, 0.1667, 0.2354], ["C", 0.8333, 0.5, 0.2354], ["C", 0.0, 0.8333, 0.2354], ["C", 0.0, 0.3333, 0.2354], ["H", 0.1667, 0.6667, 0.2589], ["H", 0.3333, 0.0, 0.2589], ["H", 0.1667, 0.1667, 0.2589], ["H", 0.3333, 0.5, 0.2589], ["H", 0.5, 0.8333, 0.2589], ["H", 0.5, 0.3333, 0.2589], ["H", 0.6667, 0.6667, 0.2589], ["H", 0.8333, 0.0, 0.2589], ["H", 0.6667, 0.1667, 0.2589], ["H", 0.8333, 0.5, 0.2589], ["H", 0.0, 0.8333, 0.2589], ["H", 0.0, 0.3333, 0.2589], ["Mg", 0.2912, 0.7905, 0.6638], ["O", 0.4434, 0.0792, 0.7477], ["Si", 0.0915, 0.4904, 0.8247], ["O", 0.3196, 0.4677, 0.6968], ["Si", 0.6216, 0.8581, 0.676], ["O", 0.2357, 0.9078, 0.6908], ["O", 0.3485, 0.8952, 0.8523], ["O", 0.5109, 0.3151, 0.9204], ["O", 0.4341, 0.1599, 0.8666], ["O", 0.2063, 0.1902, 0.9118], ["O", 0.1912, 0.427, 0.8115], ["O", 0.0121, 0.0129, 0.6405], ["Mg", 0.9542, 0.8832, 0.8726], ["O", 0.482, 0.5809, 0.8889], ["O", 0.7266, 0.6034, 0.7426], ["Mg", 0.3379, 0.3186, 0.9446], ["Mg", 0.324, 0.6642, 0.7191], ["Mg", 0.1331, 0.1136, 0.7217], ["O", 0.7002, 0.0368, 0.6818], ["Mg", 0.5034, 0.0608, 0.8308], ["O", 0.8754, 0.5795, 0.6886], ["O", 0.7199, 0.1879, 0.857], ["O", 0.926, 0.3533, 0.8184], ["O", 0.2109, 0.9159, 0.7865], ["O", 0.755, 0.3689, 0.7474], ["Mg", 0.1524, 0.9885, 0.9359], ["O", 0.8139, 0.1756, 0.6385], ["Mg", 0.7236, 0.5065, 0.934], ["O", 0.7317, 0.838, 0.8672], ["O", 0.6533, 0.3261, 0.9645], ["O", 0.766, 0.4509, 0.8464], ["O", 0.8415, 0.8828, 0.7757], ["Mg", 0.1104, 0.2298, 0.8295], ["Mg", 0.02, 0.8538, 0.7698], ["O", 0.1668, 0.844, 0.9636], ["O", 0.3045, 0.792, 0.7484], ["Mg", 0.4014, 0.0723, 0.7067], ["O", 0.457, 0.7903, 0.688], ["O", 0.0068, 0.4904, 0.9627], ["O", 0.3066, 0.3106, 0.7423], ["Mg", 0.1066, 0.3981, 0.7076], ["O", 0.8161, 0.5411, 0.7939], ["O", 0.4822, 0.9631, 0.7927], ["O", 0.3327, 0.1559, 0.637], ["Mg", 0.155, 0.8179, 0.8284], ["O", 0.9945, 0.1058, 0.8659], ["O", 0.0165, 0.1856, 0.7031], ["Mg", 0.7118, 0.3904, 0.7068], ["O", 0.6453, 0.8292, 0.6414], ["O", 0.3526, 0.7057, 0.9648], ["O", 0.136, 0.6046, 0.6901], ["Mg", 0.0261, 0.4964, 0.8998], ["O", 0.1757, 0.328, 0.964], ["Mg", 0.331, 0.5013, 0.6543], ["O", 0.709, 0.8467, 0.9627], ["O", 0.9845, 0.9705, 0.9648], ["Mg", 0.6381, 0.1665, 0.7692], ["O", 0.3234, 0.6617, 0.6375], ["Mg", 0.796, 0.8027, 0.733], ["Si", 0.6273, 0.7392, 0.8949], ["Mg", 0.1392, 0.6264, 0.7669], ["O", 0.1214, 0.6361, 0.8085], ["O", 0.8327, 0.4606, 0.9064], ["Si", 0.8683, 0.0478, 0.7832], ["O", 0.9568, 0.8896, 0.916], ["Mg", 0.2611, 0.7765, 0.9356], ["Si", 0.8432, 0.8228, 0.9444], ["Mg", 0.7901, 0.0494, 0.8587], ["O", 0.4843, 0.5062, 0.9621], ["O", 0.7125, 0.6941, 0.9193], ["O", 0.6589, 0.2996, 0.6383], ["O", 0.5902, 0.1948, 0.6859], ["Mg", 0.0625, 0.7606, 0.7116], ["O", 0.3102, 0.1997, 0.6943], ["Mg", 0.6498, 0.0022, 0.9407], ["Si", 0.3805, 0.3629, 0.7099], ["Si", 0.9725, 0.5123, 0.675], ["O", 0.3576, 0.1606, 0.9628], ["O", 0.7045, 0.7907, 0.6949], ["O", 0.1747, 0.4925, 0.7453], ["Si", 0.8124, 0.5359, 0.7585], ["O", 0.1723, 0.8318, 0.6368], ["Si", 0.6579, 0.1486, 0.6567], ["Mg", 0.4878, 0.3031, 0.6593], ["O", 0.5183, 0.0134, 0.6388], ["Mg", 0.6714, 0.287, 0.8899], ["O", 0.1553, 0.3304, 0.6395], ["O", 0.014, 0.9074, 0.7287], ["Mg", 0.8282, 0.1592, 0.7151], ["O", 0.8359, 0.6808, 0.9634], ["O", 0.6367, 0.5993, 0.8241], ["O", 0.24, 0.6099, 0.9119], ["Mg", 0.7086, 0.6274, 0.6723], ["O", 0.499, 0.4863, 0.6402], ["O", 0.7945, 0.0151, 0.8161], ["Si", 0.3063, 0.9897, 0.8747], ["O", 0.9862, 0.6531, 0.7508], ["O", 0.988, 0.501, 0.64], ["Mg", 0.7396, 0.806, 0.8205], ["Mg", 0.2936, 0.5523, 0.8757], ["O", 0.7933, 0.1013, 0.758], ["O", 0.8223, 0.6713, 0.6385], ["Mg", 0.3986, 0.3099, 0.8838], ["Mg", 0.4205, 0.6331, 0.9347], ["O", 0.2813, 0.9451, 0.9092], ["Si", 0.7772, 0.5843, 0.8255], ["O", 0.6396, 0.2378, 0.8078], ["O", 0.8237, 0.1525, 0.9641], ["O", 0.5034, 0.0305, 0.965], ["Si", 0.1066, 0.2279, 0.8901], ["O", 0.0202, 0.2969, 0.906], ["O", 0.5492, 0.4327, 0.6974], ["O", 0.2357, 0.3369, 0.8666], ["O", 0.153, 0.9565, 0.8596], ["O", 0.1102, 0.5194, 0.8592], ["Mg", 0.9863, 0.1653, 0.6593], ["Mg", 0.1764, 0.9927, 0.658], ["Si", 0.7674, 0.3119, 0.831], ["Si", 0.5257, 0.1886, 0.9441], ["O", 0.9011, 0.3526, 0.6915], ["O", 0.9136, 0.7487, 0.8338], ["O", 0.5711, 0.8339, 0.9126], ["Mg", 0.9986, 0.3156, 0.9481], ["Mg", 0.1989, 0.3612, 0.7709], ["O", 0.6041, 0.1388, 0.9194], ["Si", 0.3585, 0.936, 0.7693], ["O", 0.0444, 0.1589, 0.7867]]}, "definitions": "The barrier for holes is the channel's valence edge less the insulator's, and that for electrons is the insulator's conduction edge less the channel's. By our own rule, the glass's valence edge passes over one filled level for every 20 anions, which in oxides usually puts it 0.2 to 0.7 eV under the highest, and with nitrogen can put it further. Its conduction edge passes over up to as many empty levels that are spread over fewer than ten atoms.", "run_times": ["r²SCAN and HSE06 on the channel's crystal (8 atoms): 8 s on 16 vCPUs (Intel Xeon).", "melt, quench and vibrations of the glass with PET-MAD, 6 runs (124 atoms): 2,793 to 3,827 s each on 4 vCPUs (AMD EPYC).", "r²SCAN relaxation of the glass in the DFT code, 6 runs (124 atoms): 147 to 289 s each on 16 vCPUs (AMD EPYC, Intel Xeon).", "levels of the glass in the DFT code, once with HSE06 and twice with dielectric-dependent PBE0, 6 runs (124 atoms): 283 to 440 s each on 16 vCPUs (AMD EPYC, Intel Xeon).", "melt and quench of the insulator on the channel with PET-MAD, 10 runs (295 atoms): 744 to 2,264 s each on 16 vCPUs (AMD EPYC, Intel Xeon).", "r²SCAN relaxation of the stack in the DFT code, 10 runs (391 atoms): 143 to 557 s each on 16 vCPUs (AMD EPYC, Intel Xeon)."]}